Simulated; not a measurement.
{"formula": "Sr2P7Br", "space_group": "P2_1/m", "property": "effective masses", "method": {"name": "r²SCAN without spin–orbit coupling or phonons, as the bare bands' conductivity masses, averaged over each edge's carriers at 300 K", "program": "The DFT code and BoltzTraP2 26.3.1", "known_error": "In our tests against HSE06 with spin–orbit coupling, r²SCAN's mean masses were 8% off for the electrons of 12 semiconductors and 13% off for the holes of nine, which were mostly too light."}, "notes": ["A carrier's mass is the harmonic mean over directions.", "The distance to the next band is the least at one k-point, among the states within 0.1 eV of the edge.", "Coordinates of k are in the reciprocal axes of the conventional cell.", "The remaining notes are on the crystal's structure and ground state.", "The gap in r²SCAN is typically 20 to 30% too narrow, by our tests."], "values": {"electron_mass_mₑ": 0.67, "electron_masses_by_direction_mₑ": {"along b": 0.4, "at 24° from [10−1]": 0.91, "at 10° from [101]": 1.2}, "electron_density_of_states_mass_mₑ": 1.2, "effective_density_of_conduction_states_at_300_K_per_cm3": 3.1e+19, "conduction_bottom_at": "zone-boundary point k = (0.5, 0.5, 0)", "distance_to_the_next_conduction_band_eV": 0.0, "hole_mass_mₑ": 0.68, "hole_masses_by_direction_mₑ": {"along b": 0.23, "along a": 10, "normal to the ab plane": 17}, "hole_density_of_states_mass_mₑ": 2.1, "effective_density_of_valence_states_at_300_K_per_cm3": 7.4e+19, "valence_top_at": "zone-boundary point k = (0, 0, 0.5)", "distance_to_the_next_valence_band_eV": 0.03}, "structure": {"cell": {"a": 6.215, "b": 6.776, "c": 11.486, "beta": 95.01}, "sites": [["Sr", "2e", 0.0771, 0.25, 0.3493], ["Sr", "2e", 0.2837, 0.25, 0.9532], ["P", "2e", 0.4828, 0.25, 0.5486], ["P", "2e", 0.8278, 0.25, 0.5879], ["P", "2e", 0.8312, 0.25, 0.7785], ["P", "4f", 0.3477, 0.0763, 0.6898], ["P", "4f", 0.3791, 0.5023, 0.1918], ["Br", "2e", 0.8692, 0.25, 0.0887]], "relaxed_in": "r²SCAN", "starting_structure": "a guess, made by putting other elements into another crystal's structure, and relaxing or resizing it with learned potentials"}, "ground_state": {"method": "r²SCAN", "program": "dft", "energy_above_hull_meV_per_atom": 7, "magnetic_order": "none"}, "notes_on_the_results": {"notes": ["The remaining notes are on the crystal's structure and ground state.", "The crystal lies 7 meV per atom above another structure of this formula, one from the Materials Project in space group P2_13."]}, "run_times": {"this_property": ["r²SCAN single point with band energies, 6 runs (20 atoms, 24 k-points): from 12 s (bands at 38 k-points) to 53 s (bands at 320 k-points) on 16 vCPUs (Intel Xeon), summing to 2.9 min.", "r²SCAN single point with band energies (20 atoms, 24 k-points, bands at 1 k-point): 17 s on 4 vCPUs (Intel Xeon).", "BoltzTraP2, band interpolation and Boltzmann transport (20 atoms, 7 bands, 759 irreducible k-points): 19 s on 4 vCPUs (AMD EPYC).", "Together these used 49 vCPU-minutes."]}}